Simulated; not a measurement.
{"formula": "CsAgPuTe3", "space_group": "Cmcm", "property": "magnetic ordering temperature, exchange couplings and magnons", "method": {"name": "r²SCAN+rVV10 fit to collinear orders' energies, with a classical Monte Carlo", "program": "The DFT code and UppASD 6.0.2", "known_error": "Our tests had too few crystals with such spins to give its error."}, "notes": ["The couplings are from the energies of collinear orders, with the relaxed crystal held. 12 runs were made, in cells of up to 24 atoms. The k-meshes have 24 to 81 points.", "The Curie–Weiss temperature is much rougher than an ordering temperature, and can have the wrong sign where couplings compete.", "With the same couplings, quantum spins S would have mean-field and Curie–Weiss temperatures (S + 1)/S times as large as these classical ones.", "The remaining notes are on the crystal's structure and ground state.", "A partly filled 5f shell has several states in r²SCAN, and a calculation can end in one that is up to 0.1 eV per atom above the lowest, with another gap and another ranking of the magnetic orders.", "The ground state's band edges weren't searched for again with spin–orbit coupling, so its gap with that may be too wide. The ground state's two gaps alone don't show whether spin–orbit coupling has inverted the bands.", "r²SCAN+rVV10 can choose the wrong magnetic order, or give one to a crystal that really has none."], "caution": "Some of these results are doubtful; see the notes after them.", "values": {"neel_temperature_K": null}, "structure": {"cell": {"a": 4.515, "b": 16.417, "c": 11.541}, "sites": [["Cs", "4c", 0, 0.2508, 0.25], ["Ag", "4c", 0, 0.5394, 0.25], ["Pu", "4a", 0, 0, 0], ["Te", "4c", 0, 0.9372, 0.25], ["Te", "8f", 0, 0.376, 0.5431]], "relaxed_in": "r²SCAN+rVV10", "starting_structure": "a calculated one from the Open Quantum Materials Database"}, "ground_state": {"method": "r²SCAN+rVV10", "program": "dft", "energy_above_hull_meV_per_atom": 1, "magnetic_order": "antiferromagnetic"}, "notes_on_the_results": {"notes": ["Because of the f moments of Pu, none of the figures below is given as a value.", "They are fitted to E = −Σ J e·e over pairs of unit vectors, so a positive J favours parallel spins. There are 4 couplings, out to 8.5 Å, which take in those of longer bonds. Of the couplings, 1 is too small to tell from none, and taken as none. The model lacks a coupling between spins two steps apart along a row of neighbours, at 9.0 Å, which no order in a merely doubled cell can show. The fit misses the energies by 0.37 meV per spin, where those energies span 16 meV per spin. So large a misfit could hide weak couplings that matter, so the results are rough. The spins are Pu 4.0 μB, by the orders' net moments. Spin–orbit coupling is left out, and the functional describes the f moments of Pu badly, so what follows may be far from the truth.", "The chief couplings in meV, each with the first atom's number of such neighbours and how their spins lie: Pu–Pu +3.07 (2 at 4.51 Å, parallel), +4.01 (2 at 5.77 Å, parallel), −0.75 (4 at 8.51 Å, opposed).", "All of one atom's couplings add up to: Pu +17.2 meV. In such a sum each counts as positive where it favours this order. In the model, parallel spins lie 3.0 meV per spin above this order, with the structure held.", "In the model this order is stable against every small turn, so no spiral, canting or other order lies lower. But the coupling that the model lacks, two steps along a row, can turn such an order into a spiral, and usually lowers the ordering temperature. So a spiral isn't ruled out for the crystal.", "In a classical Monte Carlo (UppASD) it orders at 46 K, against 66 K in mean field. The Curie–Weiss temperature is +43 K for these classical spins.", "Magnons, by UppASD's linear spin-wave theory without anisotropy: their band is 16 meV wide, and long waves travel at 2.2 km/s in the fastest direction and 1.6 in the slowest.", "The remaining notes are on the crystal's structure and ground state.", "The ground state's moments on plutonium are the spins alone, without the orbital moments that spin–orbit coupling brings. The real moments on plutonium, and their order, may be quite different, or they may vanish.", "In r²SCAN+rVV10, a gap as narrow as this crystal's is often half the real one, or less."]}, "run_times": {"this_property": ["r²SCAN+rVV10 single point, 12 runs (spin-polarised): from 78 s (12 atoms, 81 k-points) to 26 min (24 atoms, 32 k-points) on 16 vCPUs (Intel Xeon), summing to 76 min.", "UppASD, classical Heisenberg Monte Carlo temperature scan with the model's ground state and spin waves (4 spins and 16 couplings per cell, supercells of some thousands of spins): 17 s on 16 vCPUs (Intel Xeon).", "Together these used 20 vCPU-hours."]}}